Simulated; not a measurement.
{"material": "amorphous SiO₂/largely crystalline HfO₂ with an oxide layer of 75% Sr and 25% Te", "family": "dipole layers between amorphous silica and largely crystalline hafnia", "design": {"dopant": "Te", "codopant": "Sr", "share": 75}, "added_cations_1e14_per_cm2": {"Sr": 5.44, "Te": 1.81}, "method": "Learned potentials made this structure. NEP89 quenched the two films, and PET-MAD relaxed them, and then, with every mass set to 25 u, melted the middle of the stack at 5000 K, held it at 3200 K for 4.5 ps, cooled it to 1400 K in 9 ps and then to 100 K, and relaxed it. r²SCAN at 500 eV (PAW, Γ point, dipole correction) then relaxed it for up to 12 steps, towards 0.12 eV/Å. Atoms tagged 0 stayed where the potentials put them, and those tagged 2 moved as one body. The undoped stacks' and crystalline oxides' values were calculated beforehand in the DFT code, with the same PAW files. A threshold shift is the vacuum step of a blank, which is the same stack with a layer of HfO₂, less this stack's.", "check_against_measurements": "This method missed its check: for six elements, differences between mean shifts were 0.32 V off, where 0.25 was allowed and predicting no change gives 0.44. That supports a large change's direction, and not its size. The other quantities are unchecked. Measured with Sr alone, in other stacks: the most negative of five caps of unknown dose (Kirsch et al., Applied Physics Letters, 2008), whose shifts were 0.25 to 0.6 V in size (Sivasubramani et al., VLSI Symposium 2007). No measured shift was compared for Te.", "limits": "There is no silicon channel, gate metal or fixed charge, and the layer was put at the interface by hand. The potentials have no explicit long-range electrostatics. PET-MAD's energies favour large dipoles more than r²SCAN's do, so it probably exaggerates differences between layers. The slab's free faces can set its gap. The melt's height is fixed by an assumed volume for each oxide, which the added thickness mostly repeats.", "note": "This is one small glass. Its step scatters from glass to glass by 0.6 to 1.2 V, depending on the layer, so only the mean of many is a prediction. A state's shares are as the DFT code divides it among the atoms, and another division would give other shares.", "zero_of_the_shifts": "The blank only adds HfO₂ to HfO₂, which should shift nothing, yet its vacuum step lies 0.26 ± 0.05 V from that of the stack with no layer, for an unknown cause. So the zero of these shifts is unsure by about that much, and those from the blank were mostly more negative than the measured ones.", "threshold_shift_of_all_cells_V": {"mean": -1.175, "standard_error": 0.09, "cells": 128, "mean_from_the_stack_with_no_layer": -0.911}, "r2SCAN": {"vacuum_step_hafnia_less_silica_eV": -0.683, "slab_gap_eV": 4.229, "highest_filled_state_shares": {"O": 0.94, "Si": 0.0, "Hf": 0.04, "Sr": 0.01, "Te": 0.01}, "lowest_empty_state_shares": {"O": 0.41, "Si": 0.01, "Hf": 0.54, "Sr": 0.01, "Te": 0.04}, "threshold_shift_V": -1.244, "largest_force_left_eV_per_angstrom": 0.165, "dopants": {"Sr": {"effective_coordination_number": 5.44, "oxygen_bond_angstrom": 2.543, "share_of_its_oxygens_on_Si": 0.25, "share_of_its_oxygens_on_Hf": 0.67}, "Te": {"effective_coordination_number": 3.03, "oxygen_bond_angstrom": 1.9, "share_of_its_oxygens_on_Si": 0.33, "share_of_its_oxygens_on_Hf": 0.17}}, "Si_O_Si_bridges": 45, "oxygens_on_one_Si": 6, "O_O_bonds": 0}, "structure_from_the_learned_potentials": {"cell_angstrom": [10.5, 10.5, 29.0], "elements": "O O O O Si O O Si Si Si O O Si O O O O Si Si O O O O O Si Si O Si O O O O O Si Si Si O Si Si Si Si O O O O O O Si O O O O O O O O O O Si Si Si O O Si O O Si O O O Si O O O O O Hf O O Hf O O O O Hf O O O O O O O Hf O Hf O Hf O O Hf O O Hf Hf Hf Hf O Hf Hf O O Hf O O Hf O O O O O O Hf Hf O Hf O O O O O Hf Hf Hf O O Hf O Hf O O Hf O O O Sr O Te O O Sr Te O Sr Sr Sr O O O Sr O O O", "tags": "101101000001100010010001011001010111111110001101100101011110111010010001211112222122122111112211122211121112211212122121211121121212222212211222111111111111111111", "positions_angstrom": [[1.894, 6.181, 10.335], [8.428, 9.501, 7.204], [1.225, 2.847, 9.402], [9.15, 8.21, 11.708], [6.46, 1.243, 5.727], [6.218, 6.219, 13.196], [7.334, 5.438, 5.444], [0.918, 10.482, 6.242], [5.293, 10.36, 7.972], [8.407, 6.592, 5.903], [3.147, 2.494, 5.81], [6.496, 3.565, 12.024], [5.796, 7.055, 11.863], [2.041, 4.934, 5.781], [6.105, 4.55, 7.694], [6.341, 0.931, 7.32], [5.215, 10.232, 9.569], [0.314, 2.493, 8.054], [7.405, 8.448, 7.899], [1.791, 0.048, 9.634], [0.814, 1.424, 6.964], [8.409, 8.034, 5.072], [5.873, 8.886, 7.511], [4.542, 5.454, 9.585], [0.693, 5.272, 6.648], [5.043, 10.067, 11.174], [5.533, 1.031, 11.73], [3.574, 0.929, 5.856], [9.287, 2.164, 8.447], [5.32, 2.898, 9.711], [3.861, 0.274, 7.331], [3.492, 9.861, 11.564], [2.281, 0.068, 5.344], [0.592, 9.679, 8.996], [10.024, 9.268, 12.646], [8.457, 7.392, 10.477], [10.032, 1.687, 11.063], [0.671, 6.662, 9.375], [9.048, 1.311, 9.822], [6.151, 4.514, 13.415], [2.09, 0.093, 11.229], [7.872, 6.982, 7.395], [10.147, 10.115, 5.293], [5.003, 0.852, 5.057], [5.766, 8.721, 11.815], [0.663, 8.233, 9.629], [0.218, 3.897, 7.313], [6.218, 2.338, 10.987], [0.636, 3.624, 12.139], [9.927, 5.966, 5.877], [1.153, 6.205, 7.876], [4.2, 6.586, 11.685], [7.592, 0.254, 5.067], [1.07, 5.924, 15.376], [3.555, 4.084, 7.821], [7.554, 1.637, 10.328], [2.946, 4.095, 11.174], [4.723, 4.14, 13.936], [1.648, 3.042, 10.985], [6.264, 4.364, 6.062], [3.368, 5.601, 10.674], [9.667, 10.357, 9.4], [9.607, 6.344, 9.856], [4.898, 4.13, 8.735], [2.289, 1.658, 11.566], [6.743, 2.852, 5.613], [3.355, 4.049, 6.195], [7.087, 6.613, 10.928], [0.94, 9.397, 7.446], [4.732, 4.597, 5.507], [8.635, 9.6, 5.594], [7.796, 8.472, 9.456], [4.522, 9.545, 22.127], [0.696, 2.809, 18.425], [7.636, 1.621, 15.363], [4.88, 0.806, 16.518], [0.824, 4.631, 16.899], [7.291, 0.799, 23.887], [1.993, 9.543, 21.921], [0.751, 2.545, 23.509], [7.29, 7.801, 23.899], [7.757, 6.337, 18.097], [7.29, 4.294, 23.893], [4.847, 4.299, 23.936], [4.56, 0.386, 18.477], [4.847, 7.793, 23.938], [4.526, 2.547, 22.122], [8.104, 7.762, 20.243], [8.761, 9.635, 18.397], [2.777, 5.629, 17.915], [5.183, 6.175, 18.997], [3.332, 0.68, 20.285], [5.996, 2.546, 23.516], [9.769, 9.545, 22.13], [7.324, 2.6, 19.835], [2.87, 4.316, 20.195], [7.634, 3.319, 16.202], [4.849, 0.798, 23.938], [7.242, 6.054, 21.938], [5.994, 9.545, 23.519], [9.475, 4.209, 16.213], [5.863, 4.098, 17.0], [9.894, 1.093, 18.456], [0.746, 6.046, 23.512], [2.118, 2.383, 19.758], [1.987, 9.497, 19.797], [0.755, 1.559, 13.989], [3.408, 7.796, 22.407], [5.99, 6.046, 23.519], [0.218, 5.763, 18.641], [0.801, 0.678, 19.853], [8.655, 7.797, 22.42], [3.626, 2.378, 18.391], [7.24, 9.547, 21.934], [6.945, 5.825, 19.834], [4.525, 6.048, 22.119], [10.103, 4.299, 23.94], [8.271, 2.362, 18.066], [2.044, 7.799, 23.885], [5.768, 9.216, 18.585], [9.771, 6.049, 22.126], [1.946, 6.205, 19.658], [7.315, 9.706, 19.761], [8.556, 0.887, 20.304], [3.411, 4.297, 22.404], [3.099, 7.793, 20.286], [6.511, 9.046, 15.471], [1.997, 2.548, 21.921], [2.878, 9.82, 18.043], [2.044, 4.293, 23.878], [4.445, 4.348, 18.337], [3.413, 0.796, 22.404], [8.659, 4.298, 22.419], [10.104, 0.797, 23.938], [9.773, 2.549, 22.126], [0.749, 9.543, 23.511], [0.683, 8.065, 19.385], [8.661, 0.797, 22.416], [2.044, 0.794, 23.875], [9.659, 7.764, 16.555], [9.425, 7.464, 18.422], [1.995, 6.052, 21.925], [10.102, 7.794, 23.943], [7.246, 2.552, 21.932], [1.473, 8.256, 15.833], [5.828, 3.93, 19.8], [5.239, 10.304, 14.927], [0.93, 9.763, 11.982], [10.286, 8.499, 14.022], [2.439, 4.401, 13.914], [9.805, 2.076, 12.984], [9.121, 0.108, 12.984], [9.229, 6.231, 14.683], [2.197, 1.242, 16.032], [8.804, 10.014, 15.564], [3.693, 9.25, 15.164], [0.183, 0.322, 16.878], [8.346, 4.338, 20.315], [5.684, 7.319, 16.982], [2.139, 3.5, 16.051], [6.083, 0.98, 19.682], [7.42, 4.401, 14.427]]}, "structure_after_r2SCAN": {"cell_angstrom": [10.5, 10.5, 29.0], "elements": "O O O O Si O O Si Si Si O O Si O O O O Si Si O O O O O Si Si O Si O O O O O Si Si Si O Si Si Si Si O O O O O O Si O O O O O O O O O O Si Si Si O O Si O O Si O O O Si O O O O O Hf O O Hf O O O O Hf O O O O O O O Hf O Hf O Hf O O Hf O O Hf Hf Hf Hf O Hf Hf O O Hf O O Hf O O O O O O Hf Hf O Hf O O O O O Hf Hf Hf O O Hf O Hf O O Hf O O O Sr O Te O O Sr Te O Sr Sr Sr O O O Sr O O O", "tags": "101101000001100010010001011001010111111110001101100101011110111010010001211112222122122111112211122211121112211212122121211121121212222212211222111111111111111111", "positions_angstrom": [[1.894, 6.166, 10.341], [8.428, 9.501, 7.204], [1.19, 2.797, 9.422], [9.146, 8.133, 11.638], [6.46, 1.243, 5.727], [6.326, 6.13, 13.118], [7.334, 5.438, 5.444], [0.918, 10.482, 6.242], [5.293, 10.36, 7.972], [8.407, 6.592, 5.903], [3.147, 2.494, 5.81], [6.38, 3.512, 11.992], [5.806, 6.993, 11.824], [2.041, 4.934, 5.781], [6.105, 4.55, 7.694], [6.341, 0.931, 7.32], [5.193, 10.207, 9.561], [0.314, 2.493, 8.054], [7.405, 8.448, 7.899], [1.764, -0.014, 9.681], [0.814, 1.424, 6.964], [8.409, 8.034, 5.072], [5.873, 8.886, 7.511], [4.517, 5.392, 9.646], [0.693, 5.272, 6.648], [5.035, 10.018, 11.163], [5.526, 0.981, 11.71], [3.574, 0.929, 5.856], [9.287, 2.164, 8.447], [5.288, 2.848, 9.662], [3.861, 0.274, 7.331], [3.489, 9.83, 11.579], [2.281, 0.068, 5.344], [0.571, 9.649, 8.996], [10.055, 9.05, 12.669], [8.447, 7.326, 10.424], [9.966, 1.506, 11.118], [0.667, 6.624, 9.382], [9.028, 1.277, 9.805], [6.017, 4.46, 13.354], [2.058, 0.026, 11.275], [7.872, 6.982, 7.395], [10.147, 10.115, 5.293], [5.003, 0.852, 5.057], [5.768, 8.664, 11.777], [0.611, 8.196, 9.612], [0.218, 3.897, 7.313], [6.172, 2.286, 10.942], [0.484, 3.55, 12.117], [9.927, 5.966, 5.877], [1.153, 6.205, 7.876], [4.21, 6.554, 11.7], [7.592, 0.254, 5.067], [0.841, 5.213, 15.307], [3.555, 4.084, 7.821], [7.526, 1.625, 10.287], [2.86, 4.043, 11.212], [4.526, 4.366, 13.822], [1.55, 2.998, 11.017], [6.264, 4.364, 6.062], [3.337, 5.543, 10.744], [9.645, 10.339, 9.334], [9.596, 6.27, 9.818], [4.898, 4.13, 8.735], [2.208, 1.608, 11.611], [6.743, 2.852, 5.613], [3.355, 4.049, 6.195], [7.059, 6.557, 10.834], [0.94, 9.397, 7.446], [4.732, 4.597, 5.507], [8.635, 9.6, 5.594], [7.8, 8.457, 9.447], [3.94, 8.702, 21.914], [0.315, 1.956, 18.1], [7.38, 1.134, 15.044], [4.456, 0.107, 16.394], [0.547, 3.915, 16.795], [6.709, -0.045, 23.673], [1.411, 8.7, 21.707], [0.169, 1.702, 23.296], [6.709, 6.958, 23.685], [7.367, 5.321, 17.879], [6.709, 3.451, 23.679], [4.266, 3.456, 23.722], [4.084, -0.505, 18.295], [4.266, 6.95, 23.724], [3.944, 1.704, 21.908], [7.577, 6.909, 19.97], [8.256, 8.822, 18.154], [2.252, 4.982, 17.802], [4.738, 5.326, 18.518], [2.806, -0.189, 20.086], [5.414, 1.703, 23.302], [9.188, 8.701, 21.916], [6.748, 1.768, 19.619], [2.286, 3.491, 19.98], [7.353, 2.717, 16.047], [4.267, -0.046, 23.724], [6.66, 5.211, 21.724], [5.413, 8.702, 23.305], [9.284, 3.403, 15.932], [5.41, 3.336, 16.636], [9.376, 0.295, 18.251], [0.164, 5.203, 23.298], [1.654, 1.561, 19.55], [1.448, 8.685, 19.595], [0.684, 1.519, 13.983], [2.826, 6.952, 22.193], [5.408, 5.203, 23.305], [-0.302, 4.938, 18.416], [0.28, -0.123, 19.624], [8.073, 6.954, 22.207], [3.197, 1.502, 18.263], [6.659, 8.704, 21.72], [6.374, 4.951, 19.562], [3.943, 5.204, 21.905], [9.521, 3.456, 23.726], [7.786, 1.611, 17.86], [1.462, 6.956, 23.671], [5.312, 8.362, 18.302], [9.189, 5.206, 21.912], [1.4, 5.407, 19.498], [6.805, 8.857, 19.526], [8.032, 0.055, 20.071], [2.829, 3.454, 22.19], [2.548, 6.987, 20.095], [5.842, 8.382, 15.199], [1.416, 1.705, 21.707], [2.343, 9.017, 17.831], [1.462, 3.449, 23.664], [3.87, 3.511, 17.848], [2.831, -0.047, 22.19], [8.077, 3.454, 22.205], [9.522, -0.046, 23.725], [9.192, 1.706, 21.912], [0.168, 8.7, 23.297], [0.183, 7.276, 19.014], [8.079, -0.046, 22.202], [1.462, -0.05, 23.661], [9.042, 6.958, 16.275], [8.889, 6.637, 18.166], [1.413, 5.209, 21.712], [9.52, 6.951, 23.729], [6.664, 1.708, 21.718], [1.081, 7.642, 15.958], [5.282, 3.079, 19.405], [4.638, 9.712, 14.728], [0.946, 9.642, 12.047], [10.194, 8.137, 13.968], [2.317, 3.738, 13.954], [9.646, 1.824, 13.035], [9.154, -0.114, 13.066], [9.208, 5.56, 14.318], [1.719, 0.627, 16.067], [8.24, 9.307, 15.358], [2.964, 8.918, 14.881], [-0.349, -0.445, 16.646], [7.774, 3.478, 20.121], [5.587, 6.218, 16.444], [2.298, 2.978, 16.257], [5.56, 0.1, 19.52], [7.14, 4.156, 14.476]]}, "run_times": ["melt and quench of 2 cells with the learned potential PET-MAD, 64 runs (162 atoms): 2,706 to 5,179 s each on 4 vCPUs (AMD EPYC, Intel Xeon).", "r²SCAN relaxation, 128 runs (162 atoms): 121 to 1,333 s each on 16 vCPUs (AMD EPYC, Intel Xeon).", "HSE06 single point, 4 runs (162 atoms): 609 to 1,243 s each on 16 vCPUs (AMD EPYC, Intel Xeon)."]}